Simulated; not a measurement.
{"formula": "K2Cd3SnP4", "space_group": "Cm", "property": "electric field gradients and quadrupole couplings", "method": {"name": "r²SCAN+rVV10", "program": "dft", "known_error": "In our tests on 74 crystals, 83 quadrupole couplings of various elements lay typically 10% from the measured ones, and within 25% four times in five, though small ones can be far off."}, "notes": ["The gradients are for atoms at rest. Vzz is the tensor's principal value of largest size. A coupling is the size of eQVzz/h, for the isotope's tabulated quadrupole moment Q (Stone, IAEA, INDC(NDS)-0833, 2021). A site's number counts its element's sites in the structure's order.", "Spin–orbit coupling is left out, which can move the gradients at and beside Sn. In our tests it moved some heavy elements' by next to nothing, and Bi's in Bi₂Se₃ by over half."], "caution": "The crystal's structure or ground state is in some doubt; see the notes after the results.", "structure": {"cell": {"a": 17.584, "b": 4.295, "c": 7.464, "beta": 115.13}, "sites": [["K", "2a", 0, 0, 0], ["K", "2a", 0.4972, 0, 0.5094], ["Cd", "2a", 0.1683, 0, 0.8271], ["Cd", "2a", 0.2992, 0, 0.6264], ["Cd", "2a", 0.6688, 0, 0.3557], ["Sn", "2a", 0.8097, 0, 0.1613], ["P", "2a", 0.1265, 0, 0.4632], ["P", "2a", 0.3589, 0, 0.0328], ["P", "2a", 0.6495, 0, 0.9918], ["P", "2a", 0.861, 0, 0.5338]], "relaxed_in": "r²SCAN+rVV10", "starting_structure": "a calculated one, made by putting other elements into a structure from the Materials Project or the Crystallography Open Database and relaxing it with the learned potential PET-OMat"}, "values": {"sites": {"K1": {"Vzz_1e21_V_per_m2": -1.28, "asymmetry": 0.55, "Vzz_axis": "towards a neighbouring P", "isotope": "39K", "quadrupole_coupling_size_MHz": 1.87, "highest_NQR_line_MHz": 0.981}, "K2": {"Vzz_1e21_V_per_m2": 1.38, "asymmetry": 0.54, "Vzz_axis": "at 84° to its shortest bond (to P)", "isotope": "39K", "quadrupole_coupling_size_MHz": 2.02, "highest_NQR_line_MHz": 1.06}, "Cd1": {"Vzz_1e21_V_per_m2": 17.9, "asymmetry": 0.4}, "Cd2": {"Vzz_1e21_V_per_m2": 5.6, "asymmetry": 0.12}, "Cd3": {"Vzz_1e21_V_per_m2": 16.0, "asymmetry": 0.5}, "Sn": {"Vzz_1e21_V_per_m2": -7.05, "asymmetry": 0.71}, "P1": {"Vzz_1e21_V_per_m2": 0.34, "asymmetry": 0.21}, "P2": {"Vzz_1e21_V_per_m2": -7.93, "asymmetry": 0.79}, "P3": {"Vzz_1e21_V_per_m2": 4.41, "asymmetry": 0.01}, "P4": {"Vzz_1e21_V_per_m2": 6.98, "asymmetry": 0.25}}}, "ground_state": {"method": "r²SCAN+rVV10", "program": "dft", "energy_above_hull_meV_per_atom": 0, "magnetic_order": "none"}, "notes_on_the_results": {"notes": ["At Cd1, Cd2, Cd3, Sn, P1, P2, P3 and P4, a coarser mesh of k-points may change the gradient by up to a quarter, or by 0.04 × 10²¹ V/m² where it is small.", "The remaining notes are on the crystal's structure and ground state.", "The ground state's bands, in r²SCAN+rVV10, touch or overlap only slightly, and that functional can close a real gap."]}, "run_times": {"this_property": ["r²SCAN+rVV10 single point with electric field gradients, 2 runs (10 atoms): 29 s (800 k-points) and 94 s (1,620 k-points) on 16 vCPUs."]}}